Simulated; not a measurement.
{"series": "Rh(acac)(CO)2* → Rh(CO)2* + acac* (acac is acetylacetonate, C5H7O2) on Rh(111)", "what_changes": "the layer that covers the face", "about": "These values are gathered from the members' own records, and the series may have further members that aren't given here. A pair of members is compared in the methods that have both. The methods disagree on it if two put it in opposite orders, each by more than any stated margin, and it's otherwise too close to tell if one is within that margin. Signs are counted likewise. A percentage is null where the mean size is within the margin. Agreement between methods doesn't show that they're right.", "quantities": [{"quantity": "the top above the free molecule, in eV", "methods_and_checks": ["Plane-wave PAW DFT. rev-vdW-DF2 made the structures and vibrations, from starts that learned potentials proposed, and r²SCAN+rVV10, optB88-vdW and RPBE are single points on those structures. optB88-vdW is close kin to rev-vdW-DF2, so their agreement shows little. RPBE has no dispersion, so it binds large fragments too weakly, to the slab and to each other. A star marks what is adsorbed. Energies are electronic, with no zero-point energy unless they say so. PET-MAD ran with D3 dispersion. A covered cell keeps its whole layer, and no barrier to getting through that is counted. Against 15 barriers of small molecules on Ru, Rh, Ir and NiAl, derived from measurements (three are those of functionals that match molecular beams, one of them RPBE), the mean absolute error was 0.41 eV (46% of the mean size) in rev-vdW-DF2, 0.50 (55%) in r²SCAN+rVV10, 0.35 (39%) in optB88-vdW and 0.16 (18%) in RPBE. On average rev-vdW-DF2 put the 7 from the gas 0.56 eV (77%) too low, the 5 splittings on the surface 0.29 eV (31%) too low and the 3 recombinations 0.28 eV (22%) too high. In rev-vdW-DF2, 29 differences between them of over 0.2 eV (0.87 on average) were 58% off, and 86% had the right sign. So rev-vdW-DF2 missed our pass mark (0.2 eV and 25%, with differences under 50% off and 85% right in sign). RPBE met it. Trends between faces are barely tested. No measured case had a halogen, a precursor or a large ligand, or was on Mo or a silicide. That check is of clean faces. Among spectators only two values were checked, water's binding among O on Ru and CO's barrier to burning among O on Rh (with 0.44 of a layer, against the measured 0.5), and the mean absolute error was 0.18 eV (20% of the mean size) in rev-vdW-DF2, 0.33 (37%) in r²SCAN+rVV10, 0.18 (21%) in optB88-vdW and 0.27 (30%) in RPBE. These are too few for a pass."], "members": [{"member": "none", "rev-vdW-DF2": -2.31, "r²SCAN+rVV10": -2.99, "optB88-vdW": -2.29, "RPBE": 0.23}, {"member": "acac*, 2 in the cell, or 1.3 a nm² (acac is acetylacetonate, C5H7O2)", "rev-vdW-DF2": -2.01, "r²SCAN+rVV10": -2.52, "optB88-vdW": -2.12, "RPBE": 0.66}, {"member": "CO*, 6 in the cell, or 3.8 a nm²", "rev-vdW-DF2": -2.48, "r²SCAN+rVV10": -3.21, "optB88-vdW": -2.51, "RPBE": 0.58}, {"member": "NH*, 6 in the cell, or 3.8 a nm²", "rev-vdW-DF2": -1.82, "r²SCAN+rVV10": -2.45, "optB88-vdW": -1.92, "RPBE": 0.72}, {"member": "H*, 8 in the cell, or 5.1 a nm²", "rev-vdW-DF2": -2.13, "r²SCAN+rVV10": -2.8, "optB88-vdW": -2.14, "RPBE": 0.43}, {"member": "O*, 8 in the cell, or 5.1 a nm²", "note": "Its own record lists doubts.", "rev-vdW-DF2": -1.14, "r²SCAN+rVV10": -1.76, "optB88-vdW": -1.24, "RPBE": 1.4}, {"member": "NH*, 9 in the cell, or 5.7 a nm²", "rev-vdW-DF2": -0.67, "r²SCAN+rVV10": -1.38, "optB88-vdW": -0.72, "RPBE": 2.2}, {"member": "CH3*, 10 in the cell, or 6.4 a nm²", "note": "Its own record lists doubts.", "r²SCAN+rVV10": -0.31, "optB88-vdW": 0.12, "RPBE": 3.92}, {"member": "CO*, 12 in the cell, or 7.6 a nm²", "note": "On the lowest proposed path DFT found no saddle, and its start relaxed straight to the products. Its own record lists doubts.", "rev-vdW-DF2": -1.04, "r²SCAN+rVV10": -1.81, "optB88-vdW": -1.07, "RPBE": 2.88}, {"member": "H*, 16 in the cell, or 10.2 a nm²", "note": "Its own record lists doubts.", "rev-vdW-DF2": -1.54, "r²SCAN+rVV10": -2.13, "optB88-vdW": -1.52, "RPBE": 1.13}, {"member": "Si*, 16 in the cell, or 10.2 a nm²", "r²SCAN+rVV10": -3.32, "optB88-vdW": -2.79, "RPBE": -1.27}, {"member": "Al*, 18 in the cell, or 11.4 a nm²", "note": "Its own record lists doubts. ", "rev-vdW-DF2": -3.69, "r²SCAN+rVV10": -4.17, "optB88-vdW": -3.84, "RPBE": -1.81}, {"member": "Zn*, 25 in the cell, or 15.9 a nm²", "note": "The saddle's mode hardly changes the reacting Rh–O distance, so it's mainly another motion, such as a turn, a slide or an approach to the slab.", "rev-vdW-DF2": -0.66, "r²SCAN+rVV10": -1.11, "optB88-vdW": -0.84, "RPBE": 1.06}, {"member": "B*, 37 in the cell, or 23.5 a nm²", "note": "Its own record lists doubts. ", "rev-vdW-DF2": -1.67, "r²SCAN+rVV10": -1.71, "optB88-vdW": -1.73, "RPBE": 0.5}]}]}